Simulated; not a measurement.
{"material": "amorphous Nb₀.₇Ga₀.₃O₂.₂ on GaN", "family": "amorphous insulators on GaN and silicon carbide", "design": {"channel": "GaN", "host": "Nb", "guest": "Ga", "share": 0.3, "nitrogen": 0}, "what": "one periodic stack of amorphous Nb₀.₇Ga₀.₃O₂.₂ and GaN(0001), with two interfaces", "formula": "Ga130Nb24H18N120O84", "method": "Quenched from the melt with the learned potential PET-MAD, and partly relaxed in r²SCAN with the channel's inner planes held. The barriers use this stack's line-up, HSE06 edges for the channel, and dielectric-dependent PBE0 edges for the vibrating glass. The channel is two mirrored halves, whose backs are capped with hydrogen and face each other across a gap.", "check_against_measurements": {"summary": "Barriers for holes were compared with 18 photoemission values from three groups, mostly of simple oxides on GaN. A change of insulator within one group's values was 0.63 eV off, against 1.03 eV for predicting no change, but among the metal oxides alone it was hardly better than predicting no change. Barriers for electrons failed the same check (1.6 eV off, no better than no change), and oxynitrides, the interface's own dipole and the other properties are unchecked.", "properties": {"barrier for holes": {"bar": "missed, with an error in a change of 0.63 eV, where 0.5 was allowed and predicting no change gives 1.03", "least_change_taken_as_resolved": "0.65 eV"}}, "failed": {"barrier for electrons": "an error in a change of 1.63 eV, against a bar of 0.50 and 1.60 for predicting no change"}}, "known_limit": "Against 12 measured cases on GaN and SiC, ten of this method's conduction edges were within about 0.8 eV, as often high as low. MgO's was about 3 eV too low, and that of an oxide of Al and Ti 1.5 eV too high. So a change in the barrier for electrons between insulators was no better than predicting none.", "caveats": ["By our own rule, a cell is partly crystallised if its cations' strongest Bragg peak is over half a perfect crystal's. Glassy ones have 0.15 to 0.4 of it, and some lie between.", "The hybrid's gaps of these glasses can miss those of real films by about 2 eV either way. Silica's is 9.9 eV against a measured 8.9 (Afanas'ev and Stesmans, 2000), and MgO's barriers on GaN are 2.3 eV for holes and 0.1 for electrons, against a measured 1.2 and 2.8 (Supardan and colleagues, 2019)."], "quench_ps": 13.8, "partly_crystallised": false, "strongest_bragg_peak_of_the_cations": 0.253, "barriers_ev": {"electrons": 1.373, "holes": 1.141}, "r2scan_gap_at_one_k_point_ev": 2.323, "largest_force_left_ev_angstrom": 0.138, "structure_from_learned_potential": {"lattice_angstrom": [[9.567, 5.524, 0.0], [-9.567, 5.524, 0.0], [0.0, 0.0, 49.314]], "sites_fractional": [["Ga", 0.001, 0.5033, 0.5695], ["Ga", 0.1678, 0.8384, 0.5673], ["Ga", 0.0001, 0.0038, 0.5687], ["Ga", 0.1684, 0.3374, 0.5686], ["Ga", 0.3321, 0.6705, 0.5692], ["Ga", 0.3356, 0.1709, 0.569], ["Ga", 0.5008, 0.503, 0.5683], ["Ga", 0.668, 0.8344, 0.5679], ["Ga", 0.5014, 0.0021, 0.5681], ["Ga", 0.6651, 0.333, 0.5693], ["Ga", 0.8346, 0.6669, 0.5698], ["Ga", 0.8347, 0.1692, 0.5679], ["N", 0.1677, 0.6709, 0.5557], ["N", 0.3361, 0.0049, 0.5561], ["N", 0.1673, 0.1691, 0.5561], ["N", 0.3341, 0.5057, 0.5559], ["N", 0.4998, 0.8339, 0.5559], ["N", 0.5018, 0.3363, 0.5558], ["N", 0.6694, 0.6681, 0.5565], ["N", 0.8329, 0.0017, 0.5559], ["N", 0.6675, 0.1681, 0.5554], ["N", 0.8322, 0.4994, 0.5566], ["N", 0.9985, 0.8364, 0.5559], ["N", 0.0015, 0.3364, 0.5563], ["Ga", 0.167, 0.6668, 0.5162], ["Ga", 0.334, 0.001, 0.5162], ["Ga", 0.1669, 0.167, 0.5164], ["Ga", 0.3335, 0.501, 0.5163], ["Ga", 0.4996, 0.833, 0.5163], ["Ga", 0.5005, 0.3336, 0.5163], ["Ga", 0.6673, 0.6666, 0.5165], ["Ga", 0.8334, 0.0002, 0.5161], ["Ga", 0.6668, 0.1671, 0.5161], ["Ga", 0.8331, 0.4997, 0.5168], ["Ga", 0.9992, 0.8335, 0.5163], ["Ga", 0.0005, 0.3341, 0.5164], ["N", 0.0, 0.5, 0.5033], ["N", 0.1667, 0.8333, 0.5033], ["N", 0.0, 0.0, 0.5033], ["N", 0.1667, 0.3333, 0.5033], ["N", 0.3333, 0.6667, 0.5033], ["N", 0.3333, 0.1667, 0.5033], ["N", 0.5, 0.5, 0.5033], ["N", 0.6667, 0.8333, 0.5033], ["N", 0.5, 0.0, 0.5033], ["N", 0.6667, 0.3333, 0.5033], ["N", 0.8333, 0.6667, 0.5033], ["N", 0.8333, 0.1667, 0.5033], ["Ga", 0.0, 0.5, 0.4636], ["Ga", 0.1667, 0.8333, 0.4636], ["Ga", 0.0, 0.0, 0.4636], ["Ga", 0.1667, 0.3333, 0.4636], ["Ga", 0.3333, 0.6667, 0.4636], ["Ga", 0.3333, 0.1667, 0.4636], ["Ga", 0.5, 0.5, 0.4636], ["Ga", 0.6667, 0.8333, 0.4636], ["Ga", 0.5, 0.0, 0.4636], ["Ga", 0.6667, 0.3333, 0.4636], ["Ga", 0.8333, 0.6667, 0.4636], ["Ga", 0.8333, 0.1667, 0.4636], ["N", 0.1667, 0.6667, 0.4506], ["N", 0.3333, 1.0, 0.4506], ["N", 0.1667, 0.1667, 0.4506], ["N", 0.3333, 0.5, 0.4506], ["N", 0.5, 0.8333, 0.4506], ["N", 0.5, 0.3333, 0.4506], ["N", 0.6667, 0.6667, 0.4506], ["N", 0.8333, 1.0, 0.4506], ["N", 0.6667, 0.1667, 0.4506], ["N", 0.8333, 0.5, 0.4506], ["N", 0.0, 0.8333, 0.4506], ["N", 1.0, 0.3333, 0.4506], ["Ga", 0.1667, 0.6667, 0.411], ["Ga", 0.3333, 1.0, 0.411], ["Ga", 0.1667, 0.1667, 0.411], ["Ga", 0.3333, 0.5, 0.411], ["Ga", 0.5, 0.8333, 0.411], ["Ga", 0.5, 0.3333, 0.411], ["Ga", 0.6667, 0.6667, 0.411], ["Ga", 0.8333, 1.0, 0.411], ["Ga", 0.6667, 0.1667, 0.411], ["Ga", 0.8333, 0.5, 0.411], ["Ga", 0.0, 0.8333, 0.411], ["Ga", 1.0, 0.3333, 0.411], ["N", 0.0, 0.5, 0.398], ["N", 0.1667, 0.8333, 0.398], ["N", 0.0, 0.0, 0.398], ["N", 0.1667, 0.3333, 0.398], ["N", 0.3333, 0.6667, 0.398], ["N", 0.3333, 0.1667, 0.398], ["N", 0.5, 0.5, 0.398], ["N", 0.6667, 0.8333, 0.398], ["N", 0.5, 0.0, 0.398], ["N", 0.6667, 0.3333, 0.398], ["N", 0.8333, 0.6667, 0.398], ["N", 0.8333, 0.1667, 0.398], ["Ga", 0.0, 0.5, 0.3583], ["Ga", 0.1667, 0.8333, 0.3583], ["Ga", 0.0, 0.0, 0.3583], ["Ga", 0.1667, 0.3333, 0.3583], ["Ga", 0.3333, 0.6667, 0.3583], ["Ga", 0.3333, 0.1667, 0.3583], ["Ga", 0.5, 0.5, 0.3583], ["Ga", 0.6667, 0.8333, 0.3583], ["Ga", 0.5, 0.0, 0.3583], ["Ga", 0.6667, 0.3333, 0.3583], ["Ga", 0.8333, 0.6667, 0.3583], ["Ga", 0.8333, 0.1667, 0.3583], ["N", 0.1667, 0.6667, 0.3453], ["N", 0.3333, 1.0, 0.3453], ["N", 0.1667, 0.1667, 0.3453], ["N", 0.3333, 0.5, 0.3453], ["N", 0.5, 0.8333, 0.3453], ["N", 0.5, 0.3333, 0.3453], ["N", 0.6667, 0.6667, 0.3453], ["N", 0.8333, 1.0, 0.3453], ["N", 0.6667, 0.1667, 0.3453], ["N", 0.8333, 0.5, 0.3453], ["N", 0.0, 0.8333, 0.3453], ["N", 1.0, 0.3333, 0.3453], ["H", 0.3333, 1.0, 0.3246], ["H", 0.1667, 0.1667, 0.3246], ["H", 0.3333, 0.5, 0.3246], ["H", 0.5, 0.8333, 0.3246], ["H", 0.6667, 0.6667, 0.3246], ["H", 0.6667, 0.1667, 0.3246], ["H", 0.8333, 0.5, 0.3246], ["H", 0.0, 0.8333, 0.3246], ["H", 1.0, 0.3333, 0.3246], ["Ga", 0.9955, 0.4976, 0.001], ["Ga", 0.1679, 0.8348, 0.0014], ["Ga", 0.9986, 0.997, 0.9967], ["Ga", 0.1648, 0.336, 0.0007], ["Ga", 0.3347, 0.6671, 0.0017], ["Ga", 0.3332, 0.1663, 0.0007], ["Ga", 0.4958, 0.4992, 0.0006], ["Ga", 0.6661, 0.8383, 0.9999], ["Ga", 0.5002, 0.0009, 0.0019], ["Ga", 0.668, 0.3381, 0.9994], ["Ga", 0.8375, 0.6685, 0.9995], ["Ga", 0.8338, 0.1684, 0.9986], ["N", 0.165, 0.6651, 0.0126], ["N", 0.3336, 0.0011, 0.0141], ["N", 0.1648, 0.1668, 0.0114], ["N", 0.3315, 0.4987, 0.0143], ["N", 0.4994, 0.8345, 0.0143], ["N", 0.4999, 0.3342, 0.0131], ["N", 0.667, 0.6685, 0.0109], ["N", 0.8365, 0.0032, 0.0122], ["N", 0.6684, 0.1711, 0.0124], ["N", 0.8313, 0.5016, 0.0137], ["N", 0.0004, 0.8343, 0.0133], ["N", 0.9971, 0.3318, 0.0136], ["Ga", 0.1663, 0.6663, 0.0526], ["Ga", 0.3335, 0.0003, 0.0532], ["Ga", 0.1657, 0.166, 0.0518], ["Ga", 0.333, 0.4993, 0.0532], ["Ga", 0.5003, 0.8335, 0.0532], ["Ga", 0.5003, 0.3333, 0.0526], ["Ga", 0.6671, 0.6672, 0.0519], ["Ga", 0.8348, 0.0011, 0.0518], ["Ga", 0.6679, 0.1681, 0.0523], ["Ga", 0.8328, 0.5002, 0.0528], ["Ga", 0.9998, 0.834, 0.0525], ["Ga", 0.9992, 0.3325, 0.0528], ["N", 0.0, 0.5, 0.0656], ["N", 0.1667, 0.8333, 0.0656], ["N", 0.0, 0.0, 0.0656], ["N", 0.1667, 0.3333, 0.0656], ["N", 0.3333, 0.6667, 0.0656], ["N", 0.3333, 0.1667, 0.0656], ["N", 0.5, 0.5, 0.0656], ["N", 0.6667, 0.8333, 0.0656], ["N", 0.5, 0.0, 0.0656], ["N", 0.6667, 0.3333, 0.0656], ["N", 0.8333, 0.6667, 0.0656], ["N", 0.8333, 0.1667, 0.0656], ["Ga", 0.0, 0.5, 0.1053], ["Ga", 0.1667, 0.8333, 0.1053], ["Ga", 0.0, 0.0, 0.1053], ["Ga", 0.1667, 0.3333, 0.1053], ["Ga", 0.3333, 0.6667, 0.1053], ["Ga", 0.3333, 0.1667, 0.1053], ["Ga", 0.5, 0.5, 0.1053], ["Ga", 0.6667, 0.8333, 0.1053], ["Ga", 0.5, 0.0, 0.1053], ["Ga", 0.6667, 0.3333, 0.1053], ["Ga", 0.8333, 0.6667, 0.1053], ["Ga", 0.8333, 0.1667, 0.1053], ["N", 0.1667, 0.6667, 0.1183], ["N", 0.3333, 1.0, 0.1183], ["N", 0.1667, 0.1667, 0.1183], ["N", 0.3333, 0.5, 0.1183], ["N", 0.5, 0.8333, 0.1183], ["N", 0.5, 0.3333, 0.1183], ["N", 0.6667, 0.6667, 0.1183], ["N", 0.8333, 1.0, 0.1183], ["N", 0.6667, 0.1667, 0.1183], ["N", 0.8333, 0.5, 0.1183], ["N", 0.0, 0.8333, 0.1183], ["N", 1.0, 0.3333, 0.1183], ["Ga", 0.1667, 0.6667, 0.158], ["Ga", 0.3333, 1.0, 0.158], ["Ga", 0.1667, 0.1667, 0.158], ["Ga", 0.3333, 0.5, 0.158], ["Ga", 0.5, 0.8333, 0.158], ["Ga", 0.5, 0.3333, 0.158], ["Ga", 0.6667, 0.6667, 0.158], ["Ga", 0.8333, 1.0, 0.158], ["Ga", 0.6667, 0.1667, 0.158], ["Ga", 0.8333, 0.5, 0.158], ["Ga", 0.0, 0.8333, 0.158], ["Ga", 1.0, 0.3333, 0.158], ["N", 0.0, 0.5, 0.171], ["N", 0.1667, 0.8333, 0.171], ["N", 0.0, 0.0, 0.171], ["N", 0.1667, 0.3333, 0.171], ["N", 0.3333, 0.6667, 0.171], ["N", 0.3333, 0.1667, 0.171], ["N", 0.5, 0.5, 0.171], ["N", 0.6667, 0.8333, 0.171], ["N", 0.5, 0.0, 0.171], ["N", 0.6667, 0.3333, 0.171], ["N", 0.8333, 0.6667, 0.171], ["N", 0.8333, 0.1667, 0.171], ["Ga", 0.0, 0.5, 0.2107], ["Ga", 0.1667, 0.8333, 0.2107], ["Ga", 0.0, 0.0, 0.2107], ["Ga", 0.1667, 0.3333, 0.2107], ["Ga", 0.3333, 0.6667, 0.2107], ["Ga", 0.3333, 0.1667, 0.2107], ["Ga", 0.5, 0.5, 0.2107], ["Ga", 0.6667, 0.8333, 0.2107], ["Ga", 0.5, 0.0, 0.2107], ["Ga", 0.6667, 0.3333, 0.2107], ["Ga", 0.8333, 0.6667, 0.2107], ["Ga", 0.8333, 0.1667, 0.2107], ["N", 0.1667, 0.6667, 0.2236], ["N", 0.3333, 1.0, 0.2236], ["N", 0.1667, 0.1667, 0.2236], ["N", 0.3333, 0.5, 0.2236], ["N", 0.5, 0.8333, 0.2236], ["N", 0.5, 0.3333, 0.2236], ["N", 0.6667, 0.6667, 0.2236], ["N", 0.8333, 1.0, 0.2236], ["N", 0.6667, 0.1667, 0.2236], ["N", 0.8333, 0.5, 0.2236], ["N", 0.0, 0.8333, 0.2236], ["N", 1.0, 0.3333, 0.2236], ["H", 0.3333, 1.0, 0.2443], ["H", 0.1667, 0.1667, 0.2443], ["H", 0.3333, 0.5, 0.2443], ["H", 0.5, 0.8333, 0.2443], ["H", 0.6667, 0.6667, 0.2443], ["H", 0.6667, 0.1667, 0.2443], ["H", 0.8333, 0.5, 0.2443], ["H", 0.0, 0.8333, 0.2443], ["H", 1.0, 0.3333, 0.2443], ["O", 0.4789, 0.4867, 0.6052], ["Nb", 0.9254, 0.7764, 0.8434], ["O", 0.8812, 0.0719, 0.664], ["O", 0.8266, 0.1736, 0.606], ["O", 0.4835, 0.4798, 0.8749], ["O", 0.7547, 0.9925, 0.9127], ["O", 0.4211, 0.4331, 0.6591], ["Nb", 0.0191, 0.373, 0.9386], ["O", 0.6162, 0.9899, 0.6496], ["Nb", 0.0212, 0.7485, 0.6281], ["O", 0.5195, 0.997, 0.6058], ["O", 0.6322, 0.155, 0.9172], ["Nb", 0.6621, 0.0178, 0.9413], ["O", 0.1059, 0.0784, 0.901], ["O", 0.4544, 0.4629, 0.9634], ["O", 0.8654, 0.0659, 0.7186], ["O", 0.8344, 0.8401, 0.8916], ["Nb", 0.0559, 0.5912, 0.8874], ["O", 0.9709, 0.7184, 0.8105], ["Nb", 0.6704, 0.6613, 0.8925], ["O", 0.6515, 0.824, 0.606], ["O", 0.884, 0.9038, 0.8275], ["O", 0.3379, 0.1472, 0.8723], ["Ga", 0.6462, 0.1331, 0.7851], ["O", 0.5385, 0.1926, 0.7983], ["Nb", 0.3251, 0.3047, 0.8851], ["O", 0.1829, 0.5273, 0.9222], ["O", 0.6628, 0.3771, 0.9619], ["O", 0.6489, 0.2932, 0.6065], ["O", 0.6189, 0.2829, 0.8613], ["O", 0.3715, 0.7059, 0.7588], ["Ga", 0.6003, 0.3176, 0.8253], ["O", 0.5238, 0.4314, 0.8222], ["O", 0.6071, 0.9937, 0.7044], ["O", 0.2521, 0.7314, 0.8802], ["O", 0.4217, 0.5074, 0.7583], ["O", 0.1089, 0.3539, 0.7547], ["O", 0.7227, 0.0732, 0.8129], ["O", 0.3963, 0.6735, 0.7083], ["O", 0.897, 0.0915, 0.8598], ["O", 0.1044, 0.6763, 0.65], ["Nb", 0.7803, 0.0102, 0.7517], ["Ga", 0.8191, 0.5087, 0.9417], ["O", 0.5174, 0.6409, 0.9181], ["O", 0.1906, 0.3553, 0.6061], ["O", 0.0623, 0.793, 0.9125], ["Nb", 0.5147, 0.5822, 0.8352], ["O", 0.5057, 0.9991, 0.8689], ["Ga", 0.3437, 0.9969, 0.948], ["O", 0.3396, 0.0058, 0.9115], ["O", 0.6626, 0.8864, 0.9646], ["O", 0.4867, 0.8652, 0.9191], ["O", 0.0618, 0.457, 0.8678], ["O", 0.2955, 0.3574, 0.9204], ["Nb", 0.4487, 0.8268, 0.8834], ["Nb", 0.9657, 0.3832, 0.7405], ["O", 0.808, 0.2047, 0.7622], ["O", 0.3636, 0.6541, 0.9657], ["Nb", 0.7712, 0.121, 0.6875], ["Nb", 0.3335, 0.341, 0.6241], ["O", 0.9503, 0.6262, 0.8644], ["Nb", 0.9509, 0.5413, 0.8015], ["O", 0.0358, 0.2551, 0.8172], ["O", 0.0006, 0.8742, 0.6524], ["O", 0.9863, 0.0215, 0.606], ["O", 0.1845, 0.8565, 0.9641], ["O", 0.7291, 0.5692, 0.9144], ["O", 0.8581, 0.6695, 0.607], ["Ga", 0.1429, 0.4124, 0.8385], ["O", 0.861, 0.2909, 0.7083], ["Nb", 0.4516, 0.8547, 0.7301], ["O", 0.7525, 0.2426, 0.6601], ["O", 0.952, 0.4636, 0.9647], ["O", 0.825, 0.1767, 0.9603], ["O", 0.2013, 0.4894, 0.6556], ["O", 0.5787, 0.9838, 0.7599], ["O", 0.5867, 0.7073, 0.8059], ["O", 0.3342, 0.6947, 0.6084], ["O", 0.3257, 0.8966, 0.7249], ["Ga", 0.1756, 0.9588, 0.892], ["O", 0.1456, 0.3665, 0.9638], ["O", 0.4986, 0.008, 0.9643], ["O", 0.3317, 0.5331, 0.832], ["O", 0.8995, 0.0253, 0.7795], ["O", 0.197, 0.311, 0.8636], ["Nb", 0.2786, 0.5091, 0.7387], ["O", 0.0922, 0.5228, 0.8142], ["Nb", 0.9288, 0.0585, 0.8942], ["Nb", 0.3534, 0.5367, 0.6769], ["O", 0.1616, 0.8565, 0.6045], ["O", 0.0924, 0.9006, 0.8584], ["O", 0.9237, 0.4711, 0.916], ["O", 0.8778, 0.6702, 0.9624], ["O", 0.9793, 0.2354, 0.9127], ["Nb", 0.5219, 0.1663, 0.8895], ["O", 0.358, 0.162, 0.9632], ["O", 0.3391, 0.1966, 0.6063], ["O", 0.7926, 0.4164, 0.8176], ["O", 0.7218, 0.6494, 0.8543], ["O", 0.9931, 0.9695, 0.9603], ["Nb", 0.5208, 0.8306, 0.6273], ["O", 0.2793, 0.411, 0.7073], ["O", 0.5454, 0.7413, 0.8672], ["O", 0.6622, 0.8134, 0.7481], ["O", 0.9182, 0.4904, 0.7641], ["O", 0.179, 0.1853, 0.6501], ["O", 0.0175, 0.5314, 0.606], ["Ga", 0.0194, 0.8337, 0.9459], ["Nb", 0.6838, 0.1686, 0.6254], ["Nb", 0.8882, 0.0777, 0.818], ["O", 0.492, 0.2986, 0.9114], ["Ga", 0.5277, 0.6868, 0.7715], ["O", 0.4806, 0.7087, 0.656], ["Nb", 0.0077, 0.0434, 0.643], ["Ga", 0.4871, 0.3292, 0.9471], ["O", 0.115, 0.5395, 0.7256], ["Nb", 0.3561, 0.537, 0.9381], ["Ga", 0.1635, 0.5768, 0.6281]]}, "structure_after_r2scan": {"lattice_angstrom": [[9.567, 5.524, 0.0], [-9.567, 5.524, 0.0], [0.0, 0.0, 49.314]], "sites_fractional": [["Ga", 0.0004, 0.5024, 0.5688], ["Ga", 0.1687, 0.8369, 0.5675], ["Ga", 0.0003, 0.0022, 0.569], ["Ga", 0.1677, 0.3382, 0.5685], ["Ga", 0.3338, 0.6696, 0.5687], ["Ga", 0.3346, 0.1719, 0.5693], ["Ga", 0.5, 0.5016, 0.5689], ["Ga", 0.6687, 0.8335, 0.5681], ["Ga", 0.5017, 0.0006, 0.5685], ["Ga", 0.6656, 0.3308, 0.5699], ["Ga", 0.8367, 0.6656, 0.5704], ["Ga", 0.8347, 0.1677, 0.5678], ["N", 0.1688, 0.67, 0.5554], ["N", 0.3365, 0.0056, 0.5565], ["N", 0.1664, 0.1694, 0.5562], ["N", 0.3348, 0.5044, 0.5555], ["N", 0.5012, 0.8336, 0.5557], ["N", 0.5025, 0.3358, 0.5562], ["N", 0.6702, 0.6667, 0.5569], ["N", 0.8337, 0.0004, 0.5558], ["N", 0.6673, 0.1665, 0.5554], ["N", 0.8314, 0.4975, 0.5564], ["N", 0.9999, 0.8355, 0.5561], ["N", 0.0005, 0.3352, 0.5559], ["Ga", 0.1671, 0.6669, 0.5161], ["Ga", 0.3341, 0.0013, 0.5165], ["Ga", 0.1666, 0.1671, 0.5166], ["Ga", 0.3336, 0.5008, 0.5162], ["Ga", 0.4998, 0.8332, 0.5162], ["Ga", 0.5008, 0.3337, 0.5166], ["Ga", 0.6675, 0.6663, 0.5168], ["Ga", 0.8335, 0.0001, 0.5162], ["Ga", 0.6667, 0.167, 0.5162], ["Ga", 0.8327, 0.4994, 0.5168], ["Ga", 0.9993, 0.8334, 0.5165], ["Ga", 0.0003, 0.3339, 0.5163], ["N", 0.0, 0.5, 0.5033], ["N", 0.1667, 0.8333, 0.5033], ["N", 0.0, 0.0, 0.5033], ["N", 0.1667, 0.3333, 0.5033], ["N", 0.3333, 0.6667, 0.5033], ["N", 0.3333, 0.1667, 0.5033], ["N", 0.5, 0.5, 0.5033], ["N", 0.6667, 0.8333, 0.5033], ["N", 0.5, 0.0, 0.5033], ["N", 0.6667, 0.3333, 0.5033], ["N", 0.8333, 0.6667, 0.5033], ["N", 0.8333, 0.1667, 0.5033], ["Ga", 0.0, 0.5, 0.4636], ["Ga", 0.1667, 0.8333, 0.4636], ["Ga", 0.0, 0.0, 0.4636], ["Ga", 0.1667, 0.3333, 0.4636], ["Ga", 0.3333, 0.6667, 0.4636], ["Ga", 0.3333, 0.1667, 0.4636], ["Ga", 0.5, 0.5, 0.4636], ["Ga", 0.6667, 0.8333, 0.4636], ["Ga", 0.5, 0.0, 0.4636], ["Ga", 0.6667, 0.3333, 0.4636], ["Ga", 0.8333, 0.6667, 0.4636], ["Ga", 0.8333, 0.1667, 0.4636], ["N", 0.1667, 0.6667, 0.4506], ["N", 0.3333, 1.0, 0.4506], ["N", 0.1667, 0.1667, 0.4506], ["N", 0.3333, 0.5, 0.4506], ["N", 0.5, 0.8333, 0.4506], ["N", 0.5, 0.3333, 0.4506], ["N", 0.6667, 0.6667, 0.4506], ["N", 0.8333, 1.0, 0.4506], ["N", 0.6667, 0.1667, 0.4506], ["N", 0.8333, 0.5, 0.4506], ["N", 0.0, 0.8333, 0.4506], ["N", 1.0, 0.3333, 0.4506], ["Ga", 0.1667, 0.6667, 0.411], ["Ga", 0.3333, 1.0, 0.411], ["Ga", 0.1667, 0.1667, 0.411], ["Ga", 0.3333, 0.5, 0.411], ["Ga", 0.5, 0.8333, 0.411], ["Ga", 0.5, 0.3333, 0.411], ["Ga", 0.6667, 0.6667, 0.411], ["Ga", 0.8333, 1.0, 0.411], ["Ga", 0.6667, 0.1667, 0.411], ["Ga", 0.8333, 0.5, 0.411], ["Ga", 0.0, 0.8333, 0.411], ["Ga", 1.0, 0.3333, 0.411], ["N", 0.0, 0.5, 0.398], ["N", 0.1667, 0.8333, 0.398], ["N", 0.0, 0.0, 0.398], ["N", 0.1667, 0.3333, 0.398], ["N", 0.3333, 0.6667, 0.398], ["N", 0.3333, 0.1667, 0.398], ["N", 0.5, 0.5, 0.398], ["N", 0.6667, 0.8333, 0.398], ["N", 0.5, 0.0, 0.398], ["N", 0.6667, 0.3333, 0.398], ["N", 0.8333, 0.6667, 0.398], ["N", 0.8333, 0.1667, 0.398], ["Ga", 0.0, 0.5, 0.3583], ["Ga", 0.1667, 0.8333, 0.3583], ["Ga", 0.0, 0.0, 0.3583], ["Ga", 0.1667, 0.3333, 0.3583], ["Ga", 0.3333, 0.6667, 0.3583], ["Ga", 0.3333, 0.1667, 0.3583], ["Ga", 0.5, 0.5, 0.3583], ["Ga", 0.6667, 0.8333, 0.3583], ["Ga", 0.5, 0.0, 0.3583], ["Ga", 0.6667, 0.3333, 0.3583], ["Ga", 0.8333, 0.6667, 0.3583], ["Ga", 0.8333, 0.1667, 0.3583], ["N", 0.1667, 0.6667, 0.3453], ["N", 0.3333, 1.0, 0.3453], ["N", 0.1667, 0.1667, 0.3453], ["N", 0.3333, 0.5, 0.3453], ["N", 0.5, 0.8333, 0.3453], ["N", 0.5, 0.3333, 0.3453], ["N", 0.6667, 0.6667, 0.3453], ["N", 0.8333, 1.0, 0.3453], ["N", 0.6667, 0.1667, 0.3453], ["N", 0.8333, 0.5, 0.3453], ["N", 0.0, 0.8333, 0.3453], ["N", 1.0, 0.3333, 0.3453], ["H", 0.3333, 1.0, 0.3246], ["H", 0.1667, 0.1667, 0.3246], ["H", 0.3333, 0.5, 0.3246], ["H", 0.5, 0.8333, 0.3246], ["H", 0.6667, 0.6667, 0.3246], ["H", 0.6667, 0.1667, 0.3246], ["H", 0.8333, 0.5, 0.3246], ["H", 0.0, 0.8333, 0.3246], ["H", 1.0, 0.3333, 0.3246], ["Ga", 0.9944, 0.4951, 0.0011], ["Ga", 0.168, 0.8326, 0.0016], ["Ga", 0.9985, 0.9939, 0.9968], ["Ga", 0.164, 0.333, 0.0006], ["Ga", 0.3344, 0.6643, 0.001], ["Ga", 0.3329, 0.164, 0.0005], ["Ga", 0.4952, 0.4966, 0.0004], ["Ga", 0.6663, 0.8354, 0.0007], ["Ga", 0.5007, 0.9986, 0.0013], ["Ga", 0.6659, 0.3357, 0.9989], ["Ga", 0.8367, 0.6656, 0.9995], ["Ga", 0.8332, 0.1657, 0.9984], ["N", 0.1651, 0.6626, 0.0125], ["N", 0.3346, 0.9995, 0.014], ["N", 0.1646, 0.1643, 0.0114], ["N", 0.3309, 0.4966, 0.014], ["N", 0.4981, 0.8318, 0.0141], ["N", 0.499, 0.332, 0.0131], ["N", 0.6665, 0.6657, 0.0112], ["N", 0.8369, 0.0016, 0.0123], ["N", 0.6683, 0.1691, 0.012], ["N", 0.8299, 0.4985, 0.0137], ["N", 0.0001, 0.8314, 0.0133], ["N", 0.9968, 0.3295, 0.0135], ["Ga", 0.1664, 0.666, 0.0525], ["Ga", 0.3337, 0.0002, 0.0531], ["Ga", 0.1657, 0.1658, 0.0517], ["Ga", 0.3329, 0.4992, 0.053], ["Ga", 0.4997, 0.8332, 0.0531], ["Ga", 0.5002, 0.3331, 0.0525], ["Ga", 0.667, 0.6666, 0.052], ["Ga", 0.835, 0.0012, 0.0519], ["Ga", 0.6678, 0.1679, 0.052], ["Ga", 0.8324, 0.4998, 0.0527], ["Ga", 0.9996, 0.8336, 0.0525], ["Ga", 0.9992, 0.3322, 0.0527], ["N", 0.0, 0.5, 0.0656], ["N", 0.1667, 0.8333, 0.0656], ["N", 0.0, 0.0, 0.0656], ["N", 0.1667, 0.3333, 0.0656], ["N", 0.3333, 0.6667, 0.0656], ["N", 0.3333, 0.1667, 0.0656], ["N", 0.5, 0.5, 0.0656], ["N", 0.6667, 0.8333, 0.0656], ["N", 0.5, 0.0, 0.0656], ["N", 0.6667, 0.3333, 0.0656], ["N", 0.8333, 0.6667, 0.0656], ["N", 0.8333, 0.1667, 0.0656], ["Ga", 0.0, 0.5, 0.1053], ["Ga", 0.1667, 0.8333, 0.1053], ["Ga", 0.0, 0.0, 0.1053], ["Ga", 0.1667, 0.3333, 0.1053], ["Ga", 0.3333, 0.6667, 0.1053], ["Ga", 0.3333, 0.1667, 0.1053], ["Ga", 0.5, 0.5, 0.1053], ["Ga", 0.6667, 0.8333, 0.1053], ["Ga", 0.5, 0.0, 0.1053], ["Ga", 0.6667, 0.3333, 0.1053], ["Ga", 0.8333, 0.6667, 0.1053], ["Ga", 0.8333, 0.1667, 0.1053], ["N", 0.1667, 0.6667, 0.1183], ["N", 0.3333, 1.0, 0.1183], ["N", 0.1667, 0.1667, 0.1183], ["N", 0.3333, 0.5, 0.1183], ["N", 0.5, 0.8333, 0.1183], ["N", 0.5, 0.3333, 0.1183], ["N", 0.6667, 0.6667, 0.1183], ["N", 0.8333, 1.0, 0.1183], ["N", 0.6667, 0.1667, 0.1183], ["N", 0.8333, 0.5, 0.1183], ["N", 0.0, 0.8333, 0.1183], ["N", 1.0, 0.3333, 0.1183], ["Ga", 0.1667, 0.6667, 0.158], ["Ga", 0.3333, 1.0, 0.158], ["Ga", 0.1667, 0.1667, 0.158], ["Ga", 0.3333, 0.5, 0.158], ["Ga", 0.5, 0.8333, 0.158], ["Ga", 0.5, 0.3333, 0.158], ["Ga", 0.6667, 0.6667, 0.158], ["Ga", 0.8333, 1.0, 0.158], ["Ga", 0.6667, 0.1667, 0.158], ["Ga", 0.8333, 0.5, 0.158], ["Ga", 0.0, 0.8333, 0.158], ["Ga", 1.0, 0.3333, 0.158], ["N", 0.0, 0.5, 0.171], ["N", 0.1667, 0.8333, 0.171], ["N", 0.0, 0.0, 0.171], ["N", 0.1667, 0.3333, 0.171], ["N", 0.3333, 0.6667, 0.171], ["N", 0.3333, 0.1667, 0.171], ["N", 0.5, 0.5, 0.171], ["N", 0.6667, 0.8333, 0.171], ["N", 0.5, 0.0, 0.171], ["N", 0.6667, 0.3333, 0.171], ["N", 0.8333, 0.6667, 0.171], ["N", 0.8333, 0.1667, 0.171], ["Ga", 0.0, 0.5, 0.2107], ["Ga", 0.1667, 0.8333, 0.2107], ["Ga", 0.0, 0.0, 0.2107], ["Ga", 0.1667, 0.3333, 0.2107], ["Ga", 0.3333, 0.6667, 0.2107], ["Ga", 0.3333, 0.1667, 0.2107], ["Ga", 0.5, 0.5, 0.2107], ["Ga", 0.6667, 0.8333, 0.2107], ["Ga", 0.5, 0.0, 0.2107], ["Ga", 0.6667, 0.3333, 0.2107], ["Ga", 0.8333, 0.6667, 0.2107], ["Ga", 0.8333, 0.1667, 0.2107], ["N", 0.1667, 0.6667, 0.2236], ["N", 0.3333, 1.0, 0.2236], ["N", 0.1667, 0.1667, 0.2236], ["N", 0.3333, 0.5, 0.2236], ["N", 0.5, 0.8333, 0.2236], ["N", 0.5, 0.3333, 0.2236], ["N", 0.6667, 0.6667, 0.2236], ["N", 0.8333, 1.0, 0.2236], ["N", 0.6667, 0.1667, 0.2236], ["N", 0.8333, 0.5, 0.2236], ["N", 0.0, 0.8333, 0.2236], ["N", 1.0, 0.3333, 0.2236], ["H", 0.3333, 1.0, 0.2443], ["H", 0.1667, 0.1667, 0.2443], ["H", 0.3333, 0.5, 0.2443], ["H", 0.5, 0.8333, 0.2443], ["H", 0.6667, 0.6667, 0.2443], ["H", 0.6667, 0.1667, 0.2443], ["H", 0.8333, 0.5, 0.2443], ["H", 0.0, 0.8333, 0.2443], ["H", 1.0, 0.3333, 0.2443], ["O", 0.4693, 0.4862, 0.6056], ["Nb", 0.9168, 0.7578, 0.8465], ["O", 0.8762, 0.0409, 0.6637], ["O", 0.8261, 0.1652, 0.6056], ["O", 0.4731, 0.4573, 0.8745], ["O", 0.7674, 0.9638, 0.9158], ["O", 0.4383, 0.4203, 0.6592], ["Nb", 0.0003, 0.347, 0.9399], ["O", 0.613, 0.9809, 0.65], ["Nb", 0.0334, 0.722, 0.6278], ["O", 0.52, 0.9907, 0.6059], ["O", 0.6388, 0.1342, 0.9149], ["Nb", 0.6566, 0.9977, 0.9398], ["O", 0.1032, 0.0591, 0.9011], ["O", 0.4532, 0.4605, 0.9635], ["O", 0.8691, 0.0479, 0.7182], ["O", 0.8357, 0.8197, 0.8863], ["Nb", 0.0483, 0.567, 0.8884], ["O", 0.9517, 0.6862, 0.8135], ["Nb", 0.6612, 0.6458, 0.8915], ["O", 0.6543, 0.8218, 0.6059], ["O", 0.8787, 0.8819, 0.8279], ["O", 0.3357, 0.1321, 0.8722], ["Ga", 0.645, 0.1132, 0.7842], ["O", 0.5319, 0.1678, 0.7967], ["Nb", 0.3185, 0.2844, 0.8857], ["O", 0.1708, 0.5018, 0.9214], ["O", 0.6558, 0.3696, 0.9615], ["O", 0.6512, 0.2873, 0.6068], ["O", 0.6125, 0.2573, 0.8599], ["O", 0.3682, 0.6805, 0.7581], ["Ga", 0.5943, 0.2916, 0.824], ["O", 0.5188, 0.4061, 0.8212], ["O", 0.6112, 0.9761, 0.7045], ["O", 0.2454, 0.7083, 0.8814], ["O", 0.4248, 0.4861, 0.7566], ["O", 0.109, 0.3331, 0.7542], ["O", 0.7187, 0.0506, 0.8116], ["O", 0.406, 0.6555, 0.7079], ["O", 0.8842, 0.0705, 0.8597], ["O", 0.1224, 0.6496, 0.6486], ["Nb", 0.7803, 0.9906, 0.7512], ["Ga", 0.8137, 0.4997, 0.9418], ["O", 0.5003, 0.6224, 0.9157], ["O", 0.1832, 0.3712, 0.6059], ["O", 0.058, 0.7764, 0.9135], ["Nb", 0.5081, 0.5555, 0.8344], ["O", 0.4932, 0.9725, 0.8685], ["Ga", 0.344, 0.9928, 0.9483], ["O", 0.3388, 0.9905, 0.9116], ["O", 0.6589, 0.8778, 0.9654], ["O", 0.493, 0.8535, 0.9185], ["O", 0.0508, 0.4358, 0.8676], ["O", 0.3051, 0.3386, 0.9223], ["Nb", 0.4417, 0.8032, 0.883], ["Nb", 0.966, 0.365, 0.7402], ["O", 0.8056, 0.184, 0.7608], ["O", 0.3549, 0.6445, 0.9646], ["Nb", 0.7738, 0.1006, 0.6871], ["Nb", 0.3254, 0.345, 0.6257], ["O", 0.9395, 0.6068, 0.8672], ["Nb", 0.9455, 0.5195, 0.8021], ["O", 0.0306, 0.2317, 0.8176], ["O", 0.017, 0.8562, 0.6513], ["O", 0.987, 0.0093, 0.6064], ["O", 0.185, 0.852, 0.9643], ["O", 0.7208, 0.5596, 0.9149], ["O", 0.8692, 0.6608, 0.6069], ["Ga", 0.1346, 0.3884, 0.8392], ["O", 0.8635, 0.2722, 0.7078], ["Nb", 0.4541, 0.8339, 0.7301], ["O", 0.7623, 0.2295, 0.6598], ["O", 0.9492, 0.4556, 0.965], ["O", 0.8293, 0.1709, 0.9596], ["O", 0.2278, 0.4655, 0.6526], ["O", 0.5773, 0.9613, 0.7597], ["O", 0.5791, 0.6818, 0.8052], ["O", 0.3394, 0.6858, 0.6074], ["O", 0.3265, 0.8724, 0.724], ["Ga", 0.172, 0.938, 0.8926], ["O", 0.1422, 0.3544, 0.9633], ["O", 0.5009, 0.003, 0.9636], ["O", 0.3234, 0.5004, 0.8318], ["O", 0.8955, 0.0032, 0.7792], ["O", 0.1834, 0.288, 0.8658], ["Nb", 0.2776, 0.4846, 0.7381], ["O", 0.0872, 0.5025, 0.8151], ["Nb", 0.9296, 0.0459, 0.8938], ["Nb", 0.3712, 0.5247, 0.6773], ["O", 0.1699, 0.8418, 0.6048], ["O", 0.092, 0.8793, 0.8588], ["O", 0.9112, 0.4482, 0.9167], ["O", 0.8747, 0.6626, 0.9625], ["O", 0.9712, 0.2187, 0.9121], ["Nb", 0.5197, 0.1489, 0.8891], ["O", 0.3573, 0.1569, 0.9631], ["O", 0.3278, 0.2036, 0.606], ["O", 0.787, 0.3824, 0.8163], ["O", 0.7072, 0.6187, 0.8543], ["O", 0.9941, 0.9631, 0.9605], ["Nb", 0.5205, 0.8212, 0.6274], ["O", 0.2806, 0.3917, 0.7059], ["O", 0.5389, 0.722, 0.8657], ["O", 0.6608, 0.7931, 0.7472], ["O", 0.9239, 0.4746, 0.7639], ["O", 0.1736, 0.1763, 0.6493], ["O", 0.0224, 0.5283, 0.6053], ["Ga", 0.0187, 0.8255, 0.9464], ["Nb", 0.6846, 0.1598, 0.6255], ["Nb", 0.8827, 0.0544, 0.8182], ["O", 0.4987, 0.282, 0.9111], ["Ga", 0.527, 0.6655, 0.7705], ["O", 0.4874, 0.698, 0.6554], ["Nb", 0.0098, 0.0197, 0.6432], ["Ga", 0.4781, 0.3246, 0.9458], ["O", 0.1188, 0.5178, 0.7247], ["Nb", 0.3425, 0.5218, 0.9378], ["Ga", 0.1692, 0.5415, 0.6252]]}, "definitions": "The barrier for holes is the channel's valence edge less the insulator's, and that for electrons is the insulator's conduction edge less the channel's. By our own rule, the glass's valence edge passes over one filled level for every 20 anions, which in oxides usually puts it 0.2 to 0.7 eV under the highest, and with nitrogen can put it further. Its conduction edge passes over up to as many empty levels that are spread over fewer than ten atoms.", "run_times": ["r²SCAN and HSE06 on the channel's crystal (4 atoms): 11 s on 16 vCPUs (Intel Xeon).", "melt, quench and vibrations of the glass with PET-MAD, 6 runs (96 atoms): 2,056 to 3,158 s each on 4 vCPUs (AMD EPYC).", "r²SCAN relaxation of the glass in the DFT code, 6 runs (96 atoms): 209 to 588 s each on 16 vCPUs (AMD EPYC, Intel Xeon).", "levels of the glass in the DFT code, once with HSE06 and twice with dielectric-dependent PBE0, 6 runs (96 atoms): 271 to 577 s each on 16 vCPUs (AMD EPYC, Intel Xeon).", "melt and quench of the insulator on the channel with PET-MAD, 10 runs (286 atoms): 802 to 1,728 s each on 16 vCPUs (AMD EPYC, Intel Xeon).", "r²SCAN relaxation of the stack in the DFT code, 10 runs (376 atoms): 570 to 1,506 s each on 16 vCPUs (Intel Xeon)."]}